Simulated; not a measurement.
{"formula": "In", "space_group": "R-3m", "property": "orbital make-up of the electronic states", "method": {"name": "r²SCAN, with Löwdin's projections of the states", "program": "our DFT code", "known_error": "In our tests on 61 crystals, our DFT code and VASP agreed within 0.05 eV on a centre and 1 point on a share nine times in ten, but another choice of orbitals often changes a share by 10 to 60% of itself, and typically moves a centre by 0.1 eV, or by 0.3 for an early metal's d and 0.7 for a metal's p."}, "notes": ["Our DFT code projects the states on free atoms' orbitals, made orthogonal by Löwdin's method, and our own script averages over energy, so counts and shares are approximate.", "A shell's centre is the mean energy of the middle 80% of its filled states, over all its element's atoms, and its marks are the means around their 10% and 90% points. Its count includes its share of the bonds, so a formally empty shell has one too.", "Energies are from the Fermi level, and states are counted down to −17 eV. A shell may have gaps between its marks, so its centre is a mean and needn't be a level. Weight in a distant band can pull a mark far out, and the centre too.", "Densities of states are of both spins, and are converged to about 5%, except beside narrow peaks and in dips. Those at the Fermi level are averaged over about 0.1 eV, so beside a steep edge they take in its tail.", "The rest of the states lies in shells that aren't named, such as most elements' outer s, or in no orbital, as between the atoms.", "These states are calculated without spin–orbit coupling, which would split In 5p."], "structure": {"cell": {"a": 3.818, "c": 6.458}, "sites": [["In", "3a", 0, 0, 0]], "relaxed_in": "r²SCAN", "starting_structure": "a calculated one from the Open Quantum Materials Database"}, "values": {"filled_shells": {"In 5s": {"electrons_per_atom": 1.2, "centre_eV": -4.97, "lower_mark_eV": -8.4, "upper_mark_eV": -1.4}, "In 5p": {"electrons_per_atom": 1.8, "centre_eV": -3.3, "lower_mark_eV": -7.6, "upper_mark_eV": -0.5}}, "states_at_the_fermi_level_per_eV_per_atom": 0.39, "mean_states_per_eV_per_atom_in_ranges_from_the_fermi_level": {"−1.5 to 0 eV": 0.46, "−0.3 to 0 eV": 0.42, "0 to 0.3 eV": 0.39, "0 to 1.5 eV": 0.45}, "shares_at_the_fermi_level_percent": {"In 5p": 75, "In 5s": 23, "the rest": 2}, "states_at_the_fermi_level_per_eV_per_atom_of_its_element": {"In 5s": 0.09, "In 5p": 0.3}}, "ground_state": {"method": "r²SCAN", "program": "our DFT code", "energy_above_hull_meV_per_atom": 0, "magnetic_order": "none"}, "notes_on_the_results": {"notes": ["Within 1.5 eV of the Fermi level the density of states, per eV and atom and averaged over about 0.1 eV, is highest (0.51) at the upper end of that range. Within 1.5 eV of the Fermi level it is lowest (0.38) at +0.30 eV."]}, "run_times": {"this_property": ["Our DFT code, r²SCAN single point with density of states (1 atom, 12×12×12 k-mesh, 22×22×22 k-mesh for the density of states): 10 s on 4 vCPUs (Intel Xeon)."]}}